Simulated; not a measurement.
{"formula": "BaCaMgSbP", "space_group": "Cmc2_1", "property": "infrared spectrum", "method": {"name": "r²SCAN+rVV10, from the harmonic vibrations at Γ and the Born charges, with the response to a field in r²SCAN", "program": "dft", "known_error": "In our tests of r²SCAN on 200 measured infrared and Raman lines of 41 crystals, half of the frequencies were within 1.6% and nine in ten within 7%, soft ones worst, but no intensity was compared with a measurement."}, "notes": ["By symmetry, the optical modes are 5A2, seen in Raman spectra alone; and 9A1 + 4B1 + 9B2, seen in both Raman and infrared spectra.", "Only a few kinds of bond are examined in naming a mode's motion, so it may also stretch others.", "The lines are at their harmonic, transverse frequencies. Stability away from Γ wasn't calculated. Intensities are areas, averaged over directions and for a mole of the formula as it's written. A relative one has the largest as 100, and is null where symmetry forbids the line. Brackets give the direction of the field that is absorbed. Only the main shares of the kinetic energy are given.", "The values leave out spin–orbit coupling.", "The remaining notes are on the crystal's structure and ground state.", "Without spin–orbit coupling, a narrow gap in r²SCAN+rVV10 of a compound of Sb, Te, Hg or Tl can be too wide as well as too narrow."], "caution": "Some of these results are doubtful; see the notes after them.", "structure": {"cell": {"a": 4.514, "b": 17.364, "c": 7.668}, "sites": [["Ba", "4a", 0, 0.2166, 0], ["Ca", "4a", 0, 0.0333, 0.3654], ["Mg", "4a", 0, 0.4073, 0.1951], ["Sb", "4a", 0, 0.4344, 0.5741], ["P", "4a", 0, 0.1574, 0.6087]], "relaxed_in": "r²SCAN+rVV10", "starting_structure": "a calculated one from the Open Quantum Materials Database"}, "values": {"infrared_active_lines": 22, "strongest_line_cm-1": 300, "its_intensity_km_per_mol": 413, "total_intensity_km_per_mol": 2071, "highest_polar_longitudinal_frequency_cm-1": 332, "lines": [{"frequency_cm-1": 46, "symmetry": "A1 (∥ c)", "relative_intensity": 4, "raman_active": true, "kinetic_energy": "Ba 55%, Sb 36%"}, {"frequency_cm-1": 71, "symmetry": "A2", "relative_intensity": null, "raman_active": true, "kinetic_energy": "Ba 84%"}, {"frequency_cm-1": 83, "symmetry": "B2 (∥ b)", "relative_intensity": 0, "raman_active": true, "kinetic_energy": "Ba 78%"}, {"frequency_cm-1": 84, "symmetry": "B1 (∥ a)", "relative_intensity": 6, "raman_active": true, "kinetic_energy": "Ba 55%, Sb 35%"}, {"frequency_cm-1": 88, "symmetry": "A1 (∥ c)", "relative_intensity": 2, "raman_active": true, "kinetic_energy": "Ba 60%, Sb 30%"}, {"frequency_cm-1": 101, "symmetry": "A2", "relative_intensity": null, "raman_active": true, "kinetic_energy": "Sb 85%"}, {"frequency_cm-1": 102, "symmetry": "A1 (∥ c)", "relative_intensity": 1, "raman_active": true, "kinetic_energy": "Sb 34%, Ba 29%, Ca 22%"}, {"frequency_cm-1": 104, "symmetry": "B2 (∥ b)", "relative_intensity": 2, "raman_active": true, "kinetic_energy": "Sb 65%, Ba 27%"}, {"frequency_cm-1": 115, "symmetry": "B2 (∥ b)", "relative_intensity": 38, "raman_active": true, "kinetic_energy": "Sb 53%, Ba 37%"}, {"frequency_cm-1": 137, "symmetry": "A1 (∥ c)", "relative_intensity": 0, "raman_active": true, "kinetic_energy": "Ca 56%, Sb 31%"}, {"frequency_cm-1": 140, "symmetry": "B1 (∥ a)", "relative_intensity": 3, "raman_active": true, "kinetic_energy": "Mg 29%, P 28%, Sb 25%"}, {"frequency_cm-1": 148, "symmetry": "A2", "relative_intensity": null, "raman_active": true, "kinetic_energy": "P 53%, Mg 44%"}, {"frequency_cm-1": 159, "symmetry": "B2 (∥ b)", "relative_intensity": 5, "raman_active": true, "kinetic_energy": "Ca 53%, P 26%"}, {"frequency_cm-1": 162, "symmetry": "A2", "relative_intensity": null, "raman_active": true, "kinetic_energy": "Ca 99%"}, {"frequency_cm-1": 164, "symmetry": "A1 (∥ c)", "relative_intensity": 20, "raman_active": true, "kinetic_energy": "Ca 69%, Sb 22%"}, {"frequency_cm-1": 167, "symmetry": "A1 (∥ c)", "relative_intensity": 26, "raman_active": true, "kinetic_energy": "P 65%"}, {"frequency_cm-1": 169, "symmetry": "B2 (∥ b)", "relative_intensity": 0, "raman_active": true, "kinetic_energy": "Ca 45%, Mg 37%"}, {"frequency_cm-1": 188, "symmetry": "B1 (∥ a)", "relative_intensity": 66, "raman_active": true, "kinetic_energy": "Ca 64%, P 20%"}, {"frequency_cm-1": 189, "symmetry": "B2 (∥ b)", "relative_intensity": 20, "raman_active": true, "kinetic_energy": "P 54%, Ca 19%"}, {"frequency_cm-1": 211, "symmetry": "A1 (∥ c)", "relative_intensity": 24, "raman_active": true, "kinetic_energy": "Mg 84%"}, {"frequency_cm-1": 236, "symmetry": "A1 (∥ c)", "relative_intensity": 86, "raman_active": true, "kinetic_energy": "P 67%, Mg 25%"}, {"frequency_cm-1": 242, "symmetry": "B2 (∥ b)", "relative_intensity": 38, "raman_active": true, "kinetic_energy": "P 49%, Ca 45%"}, {"frequency_cm-1": 249, "symmetry": "B2 (∥ b)", "relative_intensity": 5, "raman_active": true, "kinetic_energy": "Mg 49%, P 31%, Ca 19%"}, {"frequency_cm-1": 274, "symmetry": "B2 (∥ b)", "relative_intensity": 56, "raman_active": true, "kinetic_energy": "Mg 81%"}, {"frequency_cm-1": 292, "symmetry": "A1 (∥ c)", "relative_intensity": 0, "raman_active": true, "kinetic_energy": "Mg 54%, P 33%"}, {"frequency_cm-1": 299, "symmetry": "A2", "relative_intensity": null, "raman_active": true, "kinetic_energy": "Mg 55%, P 44%", "motion": "stretches Mg–P"}, {"frequency_cm-1": 300, "symmetry": "B1 (∥ a)", "relative_intensity": 100, "raman_active": true, "kinetic_energy": "Mg 55%, P 44%", "motion": "stretches Mg–P"}]}, "ground_state": {"method": "r²SCAN+rVV10", "program": "dft", "energy_above_hull_meV_per_atom": 21, "magnetic_order": "none"}, "notes_on_the_results": {"notes": ["The second strongest line, at 236 cm⁻¹, is 86% as strong as the strongest, so a small error could make them change places.", "The Born charges, as means over directions and each element's atoms, are 2.55 for Ba, 2.05 for Ca, 1.70 for Mg, −2.99 for Sb and −3.31 for P. A line's dipole needn't follow from the mean Born charges, since their principal values run from 1.91 to 3.45 for Ba and from 1.50 to 2.40 for Ca."]}, "run_times": {"this_property": ["r²SCAN+rVV10 finite-difference Γ-point phonons with their ground state (10 atoms, 80 k-points): 99 s on 16 vCPUs (AMD EPYC).", "r²SCAN DFPT permittivity and Born charges with their ground state (10 atoms, 80 k-points, 270-point k-mesh for the density and further k-points of its own for the field's response): 75 s on 16 vCPUs (AMD EPYC).", "Together these used 46 vCPU-minutes."]}}